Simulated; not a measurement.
{"formula": "Y3Mg3CuGe2", "space_group": "P-62m", "property": "electric field gradients and quadrupole couplings", "method": {"name": "r²SCAN", "program": "dft", "known_error": "In our tests on 74 crystals, 83 quadrupole couplings of various elements lay typically 10% from the measured ones, and within 25% four times in five, though small ones can be far off."}, "notes": ["The gradients are for atoms at rest. Vzz is the tensor's principal value of largest size. A coupling is the size of eQVzz/h, for the isotope's tabulated quadrupole moment Q (Stone, IAEA, INDC(NDS)-0833, 2021)."], "caution": "Some of these results are doubtful; see the notes after them.", "values": {"sites": {"Y": {"Vzz_1e21_V_per_m2": -3.0, "asymmetry": 0.46}, "Mg": {"Vzz_1e21_V_per_m2": 0.73, "asymmetry": 0.93, "isotope": "25Mg", "quadrupole_coupling_size_MHz": 3.54, "highest_NQR_line_MHz": 0.946}, "Cu": {"Vzz_1e21_V_per_m2": 1.02, "asymmetry": 0.0, "Vzz_axis": "along c", "isotope": "63Cu", "quadrupole_coupling_size_MHz": 5.44, "highest_NQR_line_MHz": 2.72}, "Ge": {"Vzz_1e21_V_per_m2": -5.1, "asymmetry": 0.0, "isotope": "73Ge", "quadrupole_coupling_size_MHz": 24.2, "highest_NQR_line_MHz": 4.03}}}, "structure": {"cell": {"a": 7.219, "c": 4.284}, "sites": [["Y", "3f", 0.4137, 0, 0], ["Mg", "3g", 0.7594, 0, 0.5], ["Cu", "1a", 0, 0, 0], ["Ge", "2d", "1/3", "2/3", 0.5]], "relaxed_in": "r²SCAN", "starting_structure": "a guess, made by putting other elements into another crystal's structure, and relaxing or resizing it with learned potentials"}, "ground_state": {"method": "r²SCAN", "program": "dft", "energy_above_hull_meV_per_atom": 0, "magnetic_order": "none"}, "notes_on_the_results": {"notes": ["At Cu, a coarser mesh of k-points changes the gradient by 5%.", "By Löwdin's projections, Cu's d orbitals hold 9.76 electrons, and dxy + dx²−y² − (dxz + dyz)/2 − dz² is −0.02, with z along the axis of Vzz. These counts move charge from anions to cations, so they compare only between sites with like neighbours, and to about 0.03 electron. A positive imbalance makes Vzz more positive, but uneven p orbitals, which aren't counted, often outweigh it.", "At Y, Mg and Ge, a coarser mesh of k-points may change the gradient by up to a quarter, or by 0.04 × 10²¹ V/m² where it is small.", "Where the asymmetry is near 1, Vzz's sign and axis say little."]}, "run_times": {"this_property": ["r²SCAN single point with electric field gradients (9 atoms, 2,736 k-points): 19 s on 16 vCPUs (AMD EPYC).", "r²SCAN single point with electric field gradients (9 atoms, 1,215 k-points): 36 s on 4 vCPUs (AMD EPYC).", "r²SCAN single point (9 atoms, 588 k-points): 30 s on 4 vCPUs (AMD EPYC).", "Together these used 9.5 vCPU-minutes."]}}